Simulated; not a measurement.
{"formula": "CuAgIn4", "space_group": "I4/mcm", "property": "optical response and colour of a metal", "method": {"name": "r²SCAN", "program": "dft", "known_error": "In our tests on 21 metals, its reflectance near 633 nm missed the measured one by 4 percentage points in the median, but by 19 to 28 in copper, TiN and AuAl₂, and in an earlier test by 38 in VN."}, "notes": ["The spectrum is that of independent particles, without local fields or spin–orbit coupling. The free electrons' damping isn't calculated, but taken as 0.1 eV. The transitions between bands are smeared by 0.1 eV, and their lifetimes, which would smooth peaks and dips, are left out.", "A reflectance is a flat surface's at normal incidence, and the colour is that of its mirror reflection in daylight. They and ε are means over polarisations. The film is free-standing and has that mean ε, and the sunlight is AM1.5G. The sphere is far smaller than the wavelength, and a value for a range is a mean over photon energy.", "The lowest plasmon is taken as the first energy at which ε₁ rises through zero with an ε₂ under 2, or under 5 if that zero is sharp. The strongest peak of energy loss can lie far higher. Over 8 eV ε₁ often grazes zero, so the plasmon can be many eV wide, and another zero could have counted. Its energy hasn't been tested against measurement."], "structure": {"cell": {"a": 6.734, "c": 11.208}, "sites": [["Cu", "4a", 0, 0, 0.25], ["Ag", "4c", 0, 0, 0], ["In", "16l", 0.1593, 0.6593, 0.1367]], "relaxed_in": "r²SCAN", "starting_structure": "a calculated one from the Alexandria database"}, "values": {"unscreened_plasma_energy_of_free_electrons_eV": 6.63, "least_unscreened_plasma_energy_over_polarisations_eV": 6.34, "polarisation_of_plasmon_and_onset": "along c", "lowest_plasmon_eV": 11.2, "interband_onset_eV": null, "reflectance_percent": {"450 nm": 80, "550 nm": 81, "633 nm": 80, "650 nm": 79}, "permittivity_at_633_nm": {"ε1": -28, "ε2": 27}, "interband_ε2": {"0.5 eV": 112, "0.75 eV": 56, "1 eV": 49, "1.25 eV": 49, "1.5 eV": 44, "2 eV": 25, "3 eV": 7.9, "5 eV": 2.5}, "plasmonic_quality_−ε1/ε2_at_633_nm": 1.1, "colour_CIELAB": {"L*": 92, "a*": -1, "b*": 0, "C*": 1}, "sunlight_absorbed_by_an_opaque_piece_percent": 19, "daylight_through_a_10_nm_film_percent": 14, "width_of_hyperbolic_range_eV": 0.0, "absorption_of_a_small_sphere_in_water_um2_per_um3": {"400 to 700 nm": 7.5, "700 to 1350 nm": 2.2}, "mean_interband_ε2_from_800_to_2500_nm": 56}, "ground_state": {"method": "r²SCAN", "program": "dft", "energy_above_hull_meV_per_atom": 40, "magnetic_order": "none"}, "notes_on_the_results": {"notes": ["The free electrons' plasma energy is 6.63 eV (6.3 across c and 7.2 along c). The plasmon is given for light polarised along c, where the crystal conducts best. With the transitions between bands, the lowest plasmon lies at 11.20 eV, where that polarisation's ε₁ rises through zero and ε₂, with the free electrons' part, is 0.57.", "For light polarised along c, the ε₂ of the transitions between bands is already over 1 at 0.3 eV, the lowest energy that is looked at, so no onset is given. A clear window, in which it stays under 1 just above the plasmon, is looked for only where the plasmon lies under 5 eV.", "At 633 nm, depending on the polarisation, it reflects 78% across c and 83% along c, a contrast of 6 points by the unrounded values.", "The absorption of a small sphere of it in water has no strong, clear peak between 0.5 and 5 eV, but rises to 150 μm² per μm³ by 5 eV. The sphere's plasmon needs ε₁ near −3.5 and a small ε₂."]}, "run_times": {"this_property": ["r²SCAN single point with independent-particle optics (12 atoms, 245 k-points, 164 bands, k·p interpolation between the k-points): 2.4 min on 4 vCPUs (AMD EPYC)."]}}